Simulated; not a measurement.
{"formula": "Cs3PaU2O9", "space_group": "P-3m1", "property": "altermagnetism and spin splitting", "method": {"name": "r²SCAN", "program": "dft", "known_error": "Its classing of a given order agreed with a second analysis for all 137 antiferromagnets in our tests, so it is as sure as the calculated order and structure."}, "notes": ["The values leave out spin–orbit coupling.", "The remaining notes are on the crystal's structure and ground state.", "Few compounds of Pa have been made, so a missing competing phase is likelier than usual.", "A partly filled 5f shell has several states in r²SCAN, and a calculation can end in one that is up to 0.1 eV per atom above the lowest, with another gap and another ranking of the magnetic orders.", "The moments on uranium are the spins alone, without the orbital moment, which opposes the spin and is usually as large or larger. The real moments on uranium, and their order, may be quite different, or they may vanish.", "r²SCAN puts the filled 5f levels of uranium too high and the empty ones too low, so the real gap may be much wider than r²SCAN's, as it was by 1.5 to 2 eV in our tests of three dioxides.", "With spin–orbit coupling a gap in r²SCAN is usually too narrow, so it needn't be nearer the real one than the gap without.", "r²SCAN can choose the wrong magnetic order, or give one to a crystal that really has none."], "values": {"is_altermagnet": false, "largest_spin_moment_within_a_sphere_μB": 0.94}, "structure": {"cell": {"a": 6.223, "c": 7.622}, "sites": [["Cs", "1a", 0, 0, 0], ["Cs", "2d", "1/3", "2/3", 0.3327], ["Pa", "1b", 0, 0, 0.5], ["U", "2d", "1/3", "2/3", 0.8345], ["O", "3e", 0.5, 0, 0], ["O", "6i", 0.1676, 0.8324, 0.6679]], "relaxed_in": "r²SCAN", "starting_structure": "a calculated one from the Alexandria database"}, "ground_state": {"method": "r²SCAN", "program": "dft", "energy_above_hull_meV_per_atom": 2, "magnetic_order": "antiferromagnetic"}, "notes_on_the_results": {"notes": ["In the calculated order, spins are opposed in all of the U–U pairs at 4.39 Å and in 1/3 at 6.23 Å. The real crystal's pattern can be another.", "It isn't an altermagnet, since an inversion takes one spin's atoms to the other's, which makes the two spins' bands the same at every k-point. None of the orders that were searched is one."]}}